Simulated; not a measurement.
{"formula": "KCuCl2F", "space_group": "I4/mcm", "property": "relaxed structure and formation energy", "method": {"name": "r²SCAN+U (U = 3 eV on Cu)", "program": "dft", "known_error": "On oxides, oxysalts and halides of mono- and divalent Cu in our tests, each left out of the fit of its elements' energies, it missed measured formation enthalpies by 0.02 eV per atom on average. Its competing phases and elements may have used any of our builds. Put on one zero, their energies agreed within 0.13 meV per atom in nine of ten, but about one magnetic run in fifty ended in another state."}, "notes": ["A learned potential took the relaxation's first steps, and DFT finished it. No distortion of lower symmetry was looked for, except any that an order of spins or orbitals brings, so the crystal may be unstable against one.", "The hull is built from a list of measured and predicted phases of these elements, in the same method. Most of those were relaxed by a learned potential and then loosely by DFT, which in a few left the potential's cell as it was.", "The energies of the metals with a U, and of O₂, F₂ and Cl₂, each have a shift that is fitted to measured formation enthalpies.", "The formation energy is relative to bcc K, Cu's fitted energy, Cl₂'s fitted energy and F₂'s fitted energy.", "Our list of phases has no other structure of this formula, so none was compared.", "Its gap is called direct or indirect in the zone of the magnetic cell, which is twice as large as the crystal's primitive cell and folds its bands.", "In our tests on five chlorides and bromides, the gap in r²SCAN with a U was up to 1.5 eV too narrow. We have tested no fluoride, whose gap may be several eV too narrow.", "r²SCAN+U can choose the wrong magnetic order, or give one to a crystal that really has none."], "caution": "Some of these results are doubtful; see the notes after them.", "structure": {"cell": {"a": 7.246, "c": 7.715}, "sites": [["K", "4a", 0, 0, 0.25], ["Cu", "4d", 0, 0.5, 0], ["Cl", "8h", 0.2212, 0.7212, 0], ["F", "4b", 0, 0.5, 0.25]], "relaxed_in": "r²SCAN+U (U = 3 eV on Cu)", "before_relaxation": {"source": "a calculated one, made by putting other elements into a structure from the Materials Project or the Crystallography Open Database and relaxing it with the learned potential PET-OMat", "space_group": "I4/mcm", "cell": {"a": 7.303, "c": 7.911}, "sites": [["K", "4a", 0, 0, 0.25], ["Cu", "4d", 0, 0.5, 0], ["Cl", "8h", 0.2171, 0.7171, 0], ["F", "4b", 0, 0.5, 0.25]]}}, "values": {"formation_energy_eV_per_atom": -1.683, "energy_above_hull_meV_per_atom": 30, "band_gap_eV": 1.78, "gap_is_direct": true, "least_direct_gap_eV": 1.78, "density_g_per_cm3": 3.16, "volume_Å3_per_atom": 20.26, "magnetic_order": "antiferromagnetic", "kind_of_order_is_decided_in_this_method": true, "net_moment_μB_per_formula_unit": 0.0, "dimensions_of_bonding": 3, "is_polar": false, "nearest_neighbours_Å": {"Cu–F": 1.93, "Cu–Cl": 2.27, "K–Cl": 3.22}, "neighbours": {"K": "8 Cl at 3.22 Å [KCl₈ cube]", "Cu": "2 F at 1.93 Å (180° apart) and 4 Cl (2 at 2.27 and 2 at 2.86 Å) [CuF₂Cl₄ octahedron, uneven bonds]", "Cl": "2 Cu at 2.27 and 2.86 Å (180° apart) and 4 K at 3.22 Å", "F": "2 Cu at 1.93 Å (180° apart)"}, "shortest_distances_of_other_pairs_Å": {"K–K": 3.86, "Cu–Cu": 3.86}, "lowest_mixture_of_other_formulas": [{"formula": "KCuCl3", "space_group": "P2_1/c", "share_of_atoms": 0.667, "formation_energy_eV_per_atom": -1.361, "structure_is_from": "the Materials Project"}, {"formula": "KCuF3", "space_group": "I4/mcm", "share_of_atoms": 0.333, "formation_energy_eV_per_atom": -2.417, "structure_is_from": "the Materials Project"}], "energy_above_that_mixture_meV_per_atom": 30}, "notes_on_the_results": {"notes": ["Through its 4 Cl and 2 F, Cu shares corners with 6 Cu (Cu–F/Cl–Cu 180°). That count leaves out K.", "Occupations of the d shells' natural orbitals, out of 1 for each spin, with U = 3 eV on Cu: Cu, majority 1.00 × 3, 0.99, 0.98 and minority 1.00 × 3, 0.98, 0.35.", "The electrons with a U may settle in several states, and this is the lowest that a search found in this cell."]}, "run_times": {"relaxation_and_ground_state": ["r²SCAN+U single point, 15 runs: from 9 s (10 atoms, 5×5×5 k-mesh, light settings) to 38 s (20 atoms, 48 k-points, spin-polarised, light settings) on 4 vCPUs (Intel Xeon), summing to 5.8 min.", "r²SCAN+U single point, 2 runs (20 atoms, spin-polarised): 18 s (5×5×5 k-mesh) and 26 s (64 k-points, light settings) on 16 vCPUs (Intel Xeon).", "r²SCAN+U search for the lowest filling of the orbitals, 2 runs (spin-polarised, light settings): 14 s (10 atoms, 16 k-points) and 15 s (20 atoms, 8 k-points) on 4 vCPUs (Intel Xeon).", "r²SCAN+U relaxation, 2 runs (spin-polarised): 12 s (20 atoms, 36 k-points, 4 steps) and 13 s (10 atoms, 5×5×5 k-mesh, 7 steps) on 16 vCPUs (Intel Xeon).", "r²SCAN+U single point with band energies, 2 runs (20 atoms, 5×5×5 k-mesh, spin-polarised): 7 s (bands at 10 k-points) and 25 s (bands at 26 k-points) on 16 vCPUs.", "Together these used 52 vCPU-minutes."]}}